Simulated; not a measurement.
{"material": "Fe₃Si on ZnO(000-1)", "family": "contacts to zinc oxide and gallium oxide", "design": {"semiconductor": "ZnO", "face": "(000-1)", "contact": "Fe3Si"}, "name": "Fe₃Si on ZnO(000-1)", "semiconductor": "ZnO", "semiconductor_face": "(000-1)", "contact": "Fe3Si", "contact_structure": "D0₃", "contact_space_group": "Fm-3m", "spin": "collinear, started from parallel moments", "terminating_element": null, "segregated_element": null, "method": "Periodic cells of alternating semiconductor and contact, each with two interfaces and its own orientation of the contact, which takes the strain. The learned potential PET-MAD chose each cell's endings and arrangement. Our DFT code then relaxed all but the semiconductor's middle in r²SCAN (PAW, 480 eV). That build's own runs of the bulk crystals set its energies and levels against tables of the crystals' lattices, energies of formation and HSE06 band edges. Those tables and the comparison with measurements were made beforehand, with older builds of our DFT code. A barrier joins r²SCAN's Fermi level to the bulk's HSE06 band edges through the electrostatic potential in that middle, with spin–orbit coupling in the valence edge. It is the named face's, and the interface energy is the mean of that face's and the opposite one's. The interface energy is against the bulk semiconductor and the strained contact, whose strain energy is r²SCAN's, at the chemical potentials given, which are in the middle of any range that is left free, and against the pure element for any added atoms. What any stress in that crystal adds to their difference is taken out. The comparison with measurements doesn't test that strain energy. The interface energy with no reservoir has each cell at the potentials that favour it least, of those that the two crystals allow. A relaxation has settled once its forces are under 0.12 eV/Å and the next step promises under 0.03 eV, or once they are under 0.35 eV/Å and two steps have gained under 0.03 eV.", "check_against_measurements": {"summary": "This method failed its comparison with measurements on such contacts. Against published electron barriers of 28 contacts on ZnO and β-Ga₂O₃, it was 0.57 eV off (root mean square), and 0.28 eV too low on average. The difference between two contacts was 0.75 eV off, which is worse than the 0.25 eV of predicting none, as it makes barriers vary with the metal far more than measured ones do. Compounds and interface energies are unchecked. That comparison came before the search was made to favour stoichiometric faces, and a rerun of most of its cases was still worse than predicting none. The calculated gaps of ZnO and β-Ga₂O₃ are only 2.50 and 4.19 eV, against a measured 3.35 (as quoted in Allen's thesis, University of Canterbury, 2008) and 4.88 (as quoted by Mock et al., Physical Review B 96, 245205, 2017), so hole barriers are probably too low. So these values are this method's, and aren't known to be a real contact's.", "properties": {}}, "notes": ["with one cell, the barrier is that of the arrangement found, and another search could give a different one", "on this polar face the barrier is rough, as the potential's slope in the semiconductor's middle is followed in a straight line to the face", "every interface is clean and at 0 K; the search lets the outer 3 to 4 Å of each crystal mix, which for a reactive metal can take up most or all of the contact, as that may be only 11 Å thick", "the search is short and can miss the lowest arrangement, and the barriers have no image lowering or band bending", "the k-mesh is shifted to leave out the zone's centre, so states at a band's very edge aren't sampled; a negative barrier means that the Fermi level lies in the band, and its size is rough", "VASP supplied the band edges' small steps from the k-mesh to the true extrema, and the spin–orbit shift", "in choosing the cells, any more or less O than a stoichiometric face has was priced at whichever end of the semiconductor's range of chemical potentials favours it least", "the search could add or remove outer atoms, so the element that meets the contact needn't be the one that usually ends this face"], "electron_barrier_eV": null, "hole_barrier_eV": null, "hse06_band_gap_eV": 2.5, "interface_energy_J_per_m2": 1.08, "interface_energy_with_no_reservoir_J_per_m2": 1.38, "values_are": "means over the cells", "cells_without_a_result": 1, "barrier_standard_error_eV": null, "barrier_standard_error_is": null, "chemical_potentials_against_the_elements_eV": {"Zn": -1.64, "O": -1.64, "Fe": -0.14, "Si": -0.41}, "cells": [{"contact_face": "(111)", "contact_strains_percent": [-5.9, -5.9], "area_angstrom2": 36.3, "formula": "Fe35O36Si15Zn36", "electron_barrier_eV": null, "hole_barrier_eV": null, "interface_energy_J_per_m2": 1.08, "rough_electron_barrier_at_the_opposite_face_eV": null, "k_mesh": [6, 6, 1], "largest_force_eV_per_angstrom": 0.191, "relaxation_settled": true, "thickest_mixed_layer_angstrom": 0.0, "contact_atoms": 50, "contact_atoms_over_3.6_angstrom_from_the_semiconductors": 37, "structure_from_the_learned_potential": {"lattice_angstrom": [[6.478, -0.0, 0.0], [3.239, 5.61, 0.0], [-0.134, -1.302, 38.094]], "species": ["Si", "Si", "Si", "Fe", "Fe", "Fe", "Fe", "Fe", "Fe", "Fe", "Fe", "Si", "Si", "Si", "Zn", "O", "Zn", "Zn", "O", "O", "Zn", "O", "Zn", "Zn", "O", "O", "Zn", "O", "O", "Zn", "Zn", "Zn", "Zn", "Zn", "O", "O", "O", "O", "Zn", "Zn", "Zn", "Zn", "O", "O", "O", "O", "Zn", "Zn", "Zn", "Zn", "O", "O", "O", "O", "Zn", "Zn", "Zn", "Zn", "O", "O", "O", "O", "Zn", "Zn", "Zn", "Zn", "O", "O", "O", "O", "Zn", "Zn", "Zn", "Zn", "O", "O", "O", "O", "Zn", "Zn", "Zn", "Zn", "O", "O", "O", "O", "Fe", "Si", "Si", "Si", "Fe", "Fe", "Fe", "Fe", "Fe", "Fe", "Fe", "Fe", "Si", "Si", "Si", "Fe", "Fe", "Fe", "Fe", "Fe", "Fe", "Fe", "Fe", "Fe", "Si", "Si", "Si", "Fe", "Fe", "Fe", "Fe", "Fe", "Fe", "Fe", "Fe", "Fe"], "cartesian_positions_angstrom": [[5.542, 3.194, -15.92], [2.263, 1.289, -15.774], [8.806, 5.005, -15.75], [6.63, 5.045, -15.225], [6.564, 1.325, -15.214], [3.415, 3.112, -15.155], [4.42, 5.052, -14.194], [7.79, 3.193, -14.034], [8.435, 5.686, -13.468], [5.206, 2.651, -13.609], [2.993, 1.296, -13.456], [6.328, 4.604, -13.032], [7.099, 1.306, -13.016], [3.206, 3.671, -12.823], [5.067, 2.702, -11.102], [3.229, 3.749, -11.026], [3.295, 0.098, -10.889], [3.172, 5.743, -10.89], [1.622, 0.89, -10.103], [6.543, 3.749, -10.185], [1.527, 2.67, -10.97], [4.851, 1.005, -10.083], [6.491, 3.757, -8.22], [4.847, 0.962, -8.129], [9.712, 5.636, -7.518], [8.086, 2.803, -7.536], [1.636, 0.926, -8.145], [4.894, 2.83, -7.513], [3.249, -0.005, -7.526], [3.244, 3.747, -7.796], [0.0, 0.027, -5.49], [1.6, 2.797, -5.505], [3.243, -0.002, -5.538], [4.887, 2.804, -5.495], [4.856, 0.939, -4.92], [6.487, 3.751, -4.913], [1.628, 0.936, -4.922], [3.24, 3.743, -4.953], [4.858, 0.935, -2.929], [6.478, 3.74, -2.929], [1.619, 0.935, -2.929], [3.239, 3.74, -2.929], [0.0, 0.0, -2.296], [1.619, 2.805, -2.296], [3.239, -0.0, -2.296], [4.858, 2.805, -2.296], [0.0, 0.0, -0.316], [1.619, 2.805, -0.316], [3.239, -0.0, -0.316], [4.858, 2.805, -0.316], [4.858, 0.935, 0.316], [6.478, 3.74, 0.316], [1.619, 0.935, 0.316], [3.239, 3.74, 0.316], [4.858, 0.935, 2.296], [6.478, 3.74, 2.296], [1.619, 0.935, 2.296], [3.239, 3.74, 2.296], [0.0, 0.0, 2.929], [1.619, 2.805, 2.929], [3.239, -0.0, 2.929], [4.858, 2.805, 2.929], [-0.002, -0.004, 4.883], [1.608, 2.792, 4.889], [3.249, -0.008, 4.889], [4.854, 2.813, 4.889], [4.865, 0.942, 5.55], [6.476, 3.736, 5.567], [1.623, 0.919, 5.55], [3.224, 3.738, 5.55], [3.185, 3.735, 7.493], [1.638, 0.881, 7.493], [4.884, 0.969, 7.493], [6.476, 3.731, 7.522], [3.289, 0.006, 8.173], [4.817, 2.836, 8.174], [1.602, 2.745, 8.176], [3.236, 5.602, 8.21], [3.474, -0.001, 10.103], [4.729, 2.99, 10.105], [1.512, 2.581, 10.106], [3.239, 5.594, 10.152], [6.476, 3.728, 10.6], [1.747, 0.704, 10.833], [2.988, 3.722, 10.835], [4.982, 1.14, 10.829], [6.473, 3.732, 12.492], [1.931, 0.388, 12.574], [5.168, 1.456, 12.571], [2.619, 3.726, 12.577], [3.241, 5.598, 13.621], [3.242, 1.856, 13.635], [4.725, 3.724, 13.656], [7.358, 2.211, 13.658], [7.355, 5.244, 13.659], [2.12, 0.055, 15.009], [5.358, 1.788, 15.0], [2.243, 3.725, 15.014], [6.481, 3.726, 15.501], [3.238, 5.6, 15.872], [3.24, 1.852, 15.887], [7.528, 5.538, 16.608], [1.052, 1.91, 16.606], [4.378, 3.733, 16.594], [5.38, 1.837, 17.32], [2.194, 3.722, 17.348], [5.385, 5.622, 17.342], [6.481, 3.724, 18.123], [3.233, 5.605, 18.22], [3.243, 1.848, 18.242], [7.548, 5.566, 19.005], [1.079, 1.875, 19.002], [4.336, 3.737, 18.973], [5.39, 1.861, 19.76], [2.19, 3.713, 19.815], [5.381, 5.606, 19.807], [6.488, 3.724, 20.544], [3.217, 5.624, 20.605], [3.261, 1.831, 20.652], [7.547, 5.559, 21.366], [1.105, 1.873, 21.45], [4.32, 3.753, 21.401]]}, "structure_relaxed_in_r2scan": {"lattice_angstrom": [[6.478, 0.0, 0.0], [3.239, 5.61, 0.0], [-0.093, -1.628, 39.682]], "species": ["Si", "Si", "Si", "Fe", "Fe", "Fe", "Fe", "Fe", "Fe", "Fe", "Fe", "Si", "Si", "Si", "Zn", "O", "Zn", "Zn", "O", "O", "Zn", "O", "Zn", "Zn", "O", "O", "Zn", "O", "O", "Zn", "Zn", "Zn", "Zn", "Zn", "O", "O", "O", "O", "Zn", "Zn", "Zn", "Zn", "O", "O", "O", "O", "Zn", "Zn", "Zn", "Zn", "O", "O", "O", "O", "Zn", "Zn", "Zn", "Zn", "O", "O", "O", "O", "Zn", "Zn", "Zn", "Zn", "O", "O", "O", "O", "Zn", "Zn", "Zn", "Zn", "O", "O", "O", "O", "Zn", "Zn", "Zn", "Zn", "O", "O", "O", "O", "Fe", "Si", "Si", "Si", "Fe", "Fe", "Fe", "Fe", "Fe", "Fe", "Fe", "Fe", "Si", "Si", "Si", "Fe", "Fe", "Fe", "Fe", "Fe", "Fe", "Fe", "Fe", "Fe", "Si", "Si", "Si", "Fe", "Fe", "Fe", "Fe", "Fe", "Fe", "Fe", "Fe", "Fe"], "cartesian_positions_angstrom": [[5.528, 3.496, -16.48], [2.244, 1.623, -16.485], [8.758, 5.367, -16.405], [6.581, 5.421, -15.497], [6.551, 1.655, -15.464], [3.4, 3.412, -15.526], [4.356, 5.372, -14.555], [7.707, 3.554, -14.55], [8.373, 5.977, -13.901], [5.131, 2.985, -13.904], [2.867, 1.652, -13.922], [6.292, 4.954, -13.154], [6.984, 1.689, -13.092], [3.142, 3.889, -13.058], [5.084, 2.744, -11.327], [3.111, 3.885, -11.314], [3.275, -0.024, -10.879], [3.245, 5.888, -11.0], [1.677, 0.88, -10.084], [6.497, 3.68, -10.159], [1.499, 2.654, -10.993], [4.831, 1.036, -10.209], [6.47, 3.734, -8.229], [4.836, 0.967, -8.26], [9.692, 5.644, -7.539], [8.08, 2.792, -7.516], [1.646, 0.914, -8.155], [4.862, 2.81, -7.519], [3.273, -0.016, -7.534], [3.226, 3.753, -7.764], [-0.006, 0.036, -5.521], [1.595, 2.791, -5.507], [3.251, -0.004, -5.565], [4.881, 2.796, -5.514], [4.852, 0.938, -4.906], [6.477, 3.746, -4.907], [1.629, 0.926, -4.917], [3.236, 3.748, -4.948], [4.858, 0.935, -2.929], [6.478, 3.74, -2.929], [1.619, 0.935, -2.929], [3.239, 3.74, -2.929], [0.0, 0.0, -2.296], [1.619, 2.805, -2.296], [3.239, 0.0, -2.296], [4.858, 2.805, -2.296], [0.0, 0.0, -0.316], [1.619, 2.805, -0.316], [3.239, 0.0, -0.316], [4.858, 2.805, -0.316], [4.858, 0.935, 0.316], [6.478, 3.74, 0.316], [1.619, 0.935, 0.316], [3.239, 3.74, 0.316], [4.858, 0.935, 2.296], [6.478, 3.74, 2.296], [1.619, 0.935, 2.296], [3.239, 3.74, 2.296], [0.0, 0.0, 2.929], [1.619, 2.805, 2.929], [3.239, 0.0, 2.929], [4.858, 2.805, 2.929], [-0.003, -0.001, 4.884], [1.596, 2.801, 4.906], [3.249, -0.016, 4.906], [4.862, 2.823, 4.906], [4.867, 0.943, 5.532], [6.474, 3.739, 5.602], [1.618, 0.92, 5.529], [3.222, 3.744, 5.529], [3.183, 3.756, 7.48], [1.623, 0.879, 7.48], [4.894, 0.966, 7.484], [6.469, 3.741, 7.604], [3.284, 0.053, 8.153], [4.781, 2.82, 8.148], [1.632, 2.734, 8.141], [3.235, 5.606, 8.256], [3.44, 0.08, 10.095], [4.679, 2.94, 10.09], [1.574, 2.578, 10.079], [3.237, 5.6, 10.212], [6.47, 3.739, 10.212], [1.73, 0.733, 10.923], [2.991, 3.726, 10.914], [4.977, 1.135, 10.915], [6.473, 3.734, 12.09], [1.95, 0.368, 12.71], [5.186, 1.512, 12.693], [2.556, 3.719, 12.691], [3.232, 5.585, 14.037], [3.253, 1.86, 14.08], [4.746, 3.73, 13.652], [7.315, 2.278, 13.693], [7.334, 5.226, 13.656], [1.987, 0.275, 15.373], [5.318, 1.671, 15.373], [2.349, 3.721, 15.361], [6.427, 3.788, 15.251], [3.24, 5.61, 16.653], [3.235, 1.891, 16.642], [7.332, 5.238, 16.769], [0.84, 2.286, 16.813], [4.743, 3.735, 16.829], [5.272, 1.68, 18.038], [2.306, 3.81, 18.05], [5.367, 5.749, 18.048], [6.441, 3.656, 18.842], [3.309, 5.628, 19.11], [3.203, 1.936, 19.085], [7.538, 5.562, 19.791], [1.084, 1.897, 20.07], [4.348, 3.732, 20.059], [5.384, 1.812, 20.684], [2.166, 3.776, 20.719], [5.442, 5.608, 20.689], [6.472, 3.717, 21.559], [3.275, 5.611, 21.65], [3.246, 1.876, 21.609], [7.567, 5.587, 22.508], [1.103, 1.895, 22.545], [4.332, 3.724, 22.543]]}}], "notes_on_the_results": {"why_null": "Values of electron_barrier_eV, hole_barrier_eV, barrier_standard_error_eV, barrier_standard_error_is and rough_electron_barrier_at_the_opposite_face_eV that aren't known to be sound are left out.", "notes": ["in the cell the relaxation counts as settled only because its last two steps gained under 0.03 eV, so its energy could fall further", "the search could add or remove atoms at the chemical potentials given, as if from a reservoir, and the interface energy includes what that gained; had the two crystals been their only source, with pure elements left over, the same cells would give 1.38 J/m², or less if those elements reacted in turn", "the learned potential has no spin; in r²SCAN the moments were started parallel, and some may have turned over; no other start was tried, though another order may lie lower, and the real crystal may be antiferromagnetic or nonmagnetic"]}, "run_times": ["structure search with the learned potential PET-MAD, 2 runs (122 to 152 atoms): 465 to 625 s each on 16 vCPUs (AMD EPYC, Intel Xeon).", "r²SCAN relaxation in our DFT code (122 atoms): 1,974 s on 16 vCPUs (AMD EPYC).", "r²SCAN relaxation in our DFT code, with no result: 7,300 s on 16 vCPUs (AMD EPYC).", "r²SCAN relaxation of a contact's cell in our DFT code (122 atoms): 369 s on 32 vCPUs (Intel Xeon).", "r²SCAN single point of a contact's cell in our DFT code (122 atoms): 300 s on 60 vCPUs (AMD EPYC).", "r²SCAN single point of the bulk semiconductor in our DFT code (4 atoms): 3 s on 16 vCPUs (AMD EPYC).", "r²SCAN single points of the bulk references in our DFT code, 5 runs (1 to 4 atoms): 3 to 11 s each on 8 vCPUs (AMD EPYC, Intel Xeon).", "r²SCAN single points of the bulk references in our DFT code (2 atoms): 5 s on 16 vCPUs (AMD EPYC).", "r²SCAN relaxation of the bulk contact, strained and unstrained, in our DFT code (4 atoms): 96 s on 4 vCPUs (AMD EPYC)."]}